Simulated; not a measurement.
{"formula": "Na3LiAg4F8", "space_group": "C2/m", "property": "spin–orbit splittings at the band edges", "method": {"name": "r²SCAN with spin–orbit coupling", "program": "dft", "known_error": "In our tests on 11 semiconductors with no atom heavier than tellurium, r²SCAN's split-off energies were typically 5% under the measured ones (in Carrier and Wei, arXiv:cond-mat/0403409), while its gaps are usually too narrow, and its spin splittings have had only one test against measurement (Sakano et al., arXiv:1205.3005)."}, "notes": ["The bands, and so the gap, were made self-consistent with spin–orbit coupling, with no atom moved.", "The crystal has an inversion, which with time reversal keeps every level twofold, so no band's spins are split.", "The remaining notes are on the crystal's structure and ground state.", "r²SCAN puts Cu's and Ag's filled d levels too high, so such a compound's gap is typically 1 to 2 eV too narrow, and can close."], "values": {"r²SCAN_gap_without_the_coupling_eV": 1.81, "r²SCAN_gap_with_the_coupling_eV": 1.74, "valence_top_at": "Γ", "conduction_bottom_at": "Γ", "valence_spin_splitting_meV": 0, "valence_spin_splitting_coefficient_α_eV_Å": 0, "conduction_spin_splitting_meV": 0, "conduction_spin_splitting_coefficient_α_eV_Å": 0}, "structure": {"cell": {"a": 11.002, "b": 6.353, "c": 6.849, "beta": 121.6}, "sites": [["Na", "2a", 0, 0, 0], ["Na", "4e", 0.25, 0.25, 0], ["Li", "2b", 0, 0.5, 0], ["Ag", "2c", 0, 0, 0.5], ["Ag", "2d", 0, 0.5, 0.5], ["Ag", "4f", 0.25, 0.25, 0.5], ["F", "4i", 0.2384, 0, 0.2191], ["F", "4i", 0.2786, 0, 0.7946], ["F", "8j", 0.0106, 0.2589, 0.7871]], "relaxed_in": "r²SCAN", "starting_structure": "a calculated one from the Alexandria database"}, "ground_state": {"method": "r²SCAN", "program": "dft", "energy_above_hull_meV_per_atom": 26, "magnetic_order": "none"}, "notes_on_the_results": {"notes": ["Without the coupling, neither edge is a threefold level that lies clear of the other bands, so no split-off energy is given."]}, "run_times": {"this_property": ["r²SCAN+SOC single point with band energies (16 atoms, 48 k-points, with a search for the band edges over many further k-points): 20 s on 16 vCPUs (Intel Xeon)."]}}